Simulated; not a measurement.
{"formula": "CaTeO4", "space_group": "P2_1/c", "property": "elastic stiffness", "method": {"name": "r²SCAN, from the stresses under strains of about 1% with the atoms relaxed, at 0 K", "program": "dft", "known_error": "In our tests of r²SCAN on semiconductors and insulators without moments, the bulk modulus was typically 6% from the measured one (167 crystals), and the shear modulus 4%, mostly too high (57)."}, "notes": ["The constants are the independent ones, in Voigt's notation, with x along a and y in the plane of a and b.", "The first three moduli are a polycrystal's, as Hill's means of Reuss's and Voigt's bounds, and they give the sound speeds and the Debye temperature. The hydrostatic bulk modulus is a single crystal's, in the limit of zero pressure. The minimum conductivity is Cahill's estimate of what vibrations alone would carry in the same solid fully disordered, at high temperature, and isn't the crystal's.", "An elastically stable crystal can still have unstable vibrations.", "The values leave out spin–orbit coupling.", "The remaining notes are on the crystal's structure and ground state.", "The gap in r²SCAN is typically 20 to 30% too narrow, by our tests."], "caution": "Some of these results are doubtful; see the notes after them.", "structure": {"cell": {"a": 5.828, "b": 4.957, "c": 5.563, "beta": 106.06}, "sites": [["Ca", "2a", 0, 0, 0], ["Te", "2d", 0.5, 0, 0.5], ["O", "4e", 0.1986, 0.1478, 0.3987], ["O", "4e", 0.3727, 0.7478, 0.7113]], "relaxed_in": "r²SCAN", "starting_structure": "a calculated one from the Alexandria database"}, "values": {"bulk_modulus_GPa": 114, "shear_modulus_GPa": 68.5, "young_modulus_GPa": 171, "poisson_ratio": 0.25, "elastically_stable": true, "elastic_constants_GPa": {"C11": 161, "C12": 85.7, "C13": 69.6, "C22": 203, "C23": 95.2, "C33": 280, "C44": 122, "C55": 61.3, "C66": 115, "C15": 51.8, "C25": -12.9, "C35": 22.8, "C46": -38.3}, "density_g_per_cm3": 4.98, "hydrostatic_bulk_modulus_GPa": 102, "bulk_modulus_bounds_GPa": [102, 127], "shear_modulus_bounds_GPa": [51.0, 86.0], "universal_anisotropy_index": 3.7, "bulk_over_shear_modulus": 1.67, "young_moduli_along_x_y_z_GPa": [71.0, 108, 221], "linear_compressibilities_along_x_y_z_per_TPa": [7.23, 0.41, 2.2], "longitudinal_sound_speed_km_per_s": 6.43, "transverse_sound_speed_km_per_s": 3.71, "mean_sound_speed_km_per_s": 4.12, "debye_temperature_K": 523, "minimum_lattice_thermal_conductivity_W_per_m_K": 1.4}, "ground_state": {"method": "r²SCAN", "program": "dft", "energy_above_hull_meV_per_atom": 30, "magnetic_order": "none"}, "notes_on_the_results": {"notes": ["The crystal is so anisotropic that its polycrystal's shear modulus, and what follows from that, is only a rough guide.", "The remaining notes are on the crystal's structure and ground state.", "The crystal lies 30 meV per atom above another structure of this formula, one from the Materials Project in space group Pbcn."]}, "run_times": {"this_property": ["r²SCAN relaxation in a fixed cell for the elastic constants, 9 runs (12 atoms, 120 k-points): from 4 s (1 step) to 37 s (5 steps) on 16 vCPUs, summing to 1.9 min."]}}